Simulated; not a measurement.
{"formula": "C18H28F6O6Zn", "space_group": "P-1", "property": "effective masses", "method": {"name": "r²SCAN+rVV10 without spin–orbit coupling or phonons, as the bare bands' conductivity masses, averaged over each edge's carriers at 300 K", "program": "The DFT code and BoltzTraP2 26.3.1"}, "notes": ["A carrier's mass is the harmonic mean over directions.", "The distance to the next band is the least at one k-point, among the states within 0.1 eV of the edge.", "A density-of-states mass gives the effective density of states at 300 K, and can lie under the conductivity mass where a band isn't parabolic.", "Values are capped at 50 mₑ. A heavier mass is only rough, and the interpolation's noise can make it far too light.", "Coordinates of k are in the reciprocal axes of the conventional cell.", "The remaining notes are on the crystal's structure and ground state.", "In a crystal of molecules, the gap in r²SCAN+rVV10 was typically 35 to 45% narrower than by G₀W₀ in our tests."], "caution": "Some of these results are doubtful; see the notes after them.", "values": {"electron_mass_mₑ": 30, "electron_masses_by_direction_mₑ": {"at 13° from the normal to the bc plane": 16, "at 12° from [01−1]": 37, "at 14° from [011]": "over 50"}, "electron_density_of_states_mass_mₑ": 11, "effective_density_of_conduction_states_at_300_K_per_cm3": 9.7e+20, "conduction_bottom_at": "zone-boundary point k = (0, 0.5, 0.5)", "distance_to_the_next_conduction_band_eV": 0.0, "hole_mass_mₑ": 20, "hole_masses_by_direction_mₑ": {"at 7° from [11−1]": 8.2, "at 24° from a": 38, "at 20° from [1−1−1]": "over 50"}, "hole_density_of_states_mass_mₑ": 14, "effective_density_of_valence_states_at_300_K_per_cm3": 1.2e+21, "valence_top_at": "zone-boundary point k = (0.5, 0.5, 0.5)", "distance_to_the_next_valence_band_eV": 0.22}, "structure": {"cell": {"a": 5.338, "b": 8.568, "c": 11.802, "alpha": 78.7, "beta": 82.22, "gamma": 88.67}, "sites": [["Zn", "1a", 0, 0, 0], ["H", "2i", 0.0658, 0.4357, 0.6705], ["H", "2i", 0.0376, 0.3129, 0.5682], ["H", "2i", 0.0885, 0.6438, 0.0428], ["H", "2i", 0.152, 0.9839, 0.6322], ["H", "2i", 0.2757, 0.4606, 0.5385], ["H", "2i", 0.2754, 0.6404, 0.9064], ["H", "2i", 0.3508, 0.9081, 0.3897], ["H", "2i", 0.3649, 0.7245, 0.4874], ["H", "2i", 0.3388, 0.7334, 0.2285], ["H", "2i", 0.4117, 0.4018, 0.7911], ["H", "2i", 0.3688, 0.5617, 0.3375], ["H", "2i", 0.4186, 0.6081, 0.0373], ["H", "2i", 0.4066, 0.1295, 0.5195], ["H", "2i", 0.4836, 0.8674, 0.9449], ["C", "2i", 0.084, 0.1024, 0.2115], ["C", "2i", 0.0939, 0.0015, 0.7199], ["C", "2i", 0.1712, 0.373, 0.6074], ["C", "2i", 0.1829, 0.2345, 0.2647], ["C", "2i", 0.2001, 0.1316, 0.7563], ["C", "2i", 0.2724, 0.6734, 0.9915], ["C", "2i", 0.3593, 0.2554, 0.6658], ["C", "2i", 0.4791, 0.8179, 0.4278], ["C", "2i", 0.4738, 0.6545, 0.2733], ["O", "2i", 0.1607, 0.1554, 0.8588], ["O", "2i", 0.1856, 0.1067, 0.1069], ["O", "2i", 0.3091, 0.8406, 0.9795], ["F", "2i", 0.0698, 0.239, 0.3729], ["F", "2i", 0.15, 0.3779, 0.1979], ["F", "2i", 0.4328, 0.2178, 0.2704]], "relaxed_in": "r²SCAN+rVV10", "starting_structure": "a measured one from the Crystallography Open Database"}, "ground_state": {"method": "r²SCAN+rVV10", "program": "dft", "energy_above_hull_meV_per_atom": 205, "magnetic_order": "none"}, "notes_on_the_results": {"notes": ["Electrons, whose edge lies at the zone-boundary point k = (0, 0.5, 0.5): 16.4 mₑ at 13° from the normal to the bc plane, 36.7 at 12° from [01−1] and 97 at 14° from [011], with a harmonic mean of 30.5. Their density-of-states mass, with all bands and valleys, is 11.4 mₑ. At the edge's own wavevector, the next band lies 0.07 eV higher. Among the states within 0.1 eV of the edge, that vertical distance falls to zero.", "Holes, whose edge lies at the zone-boundary point k = (0.5, 0.5, 0.5): 8.24 mₑ at 7° from [11−1], 37.5 at 24° from a and 230 at 20° from [1−1−1], with a harmonic mean of 19.7. Their density-of-states mass, with all bands and valleys, is 13.5 mₑ. At the edge's own wavevector, the next band lies 0.35 eV lower. Among the states within 0.1 eV of the edge, that vertical distance falls to about 0.22 eV.", "HSE06 puts the valence top at zone-boundary point k = (0, 0.5, 0.5), so the holes' masses may differ from these.", "The remaining notes are on the crystal's structure and ground state.", "Its volume ends 6% smaller than in the measured structure from which it began. The calculation leaves out thermal and zero-point expansion."], "on_the_method": {"known_error": "We have no test on crystals of molecules or on bands as narrow as its electrons' and holes', whose masses depend strongly on the functional, and whose real carriers often hop as small polarons."}}, "run_times": {"this_property": ["r²SCAN+rVV10 single point with band energies, 5 runs (59 atoms, 20 k-points): from 7 s (bands at 1 k-point) to 97 s (bands at 320 k-points) on 16 vCPUs, summing to 3.7 min.", "BoltzTraP2, band interpolation and Boltzmann transport (59 atoms, 5 bands, 238 irreducible k-points): 3 s on 4 vCPUs (AMD EPYC).", "Together these used 60 vCPU-minutes."]}}